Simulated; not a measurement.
{"formula": "MgMn2O(PO4)2", "space_group": "Pnma", "property": "electric field gradients and quadrupole couplings", "method": {"name": "r²SCAN+U (U = 1.7 eV on Mn)", "program": "dft", "known_error": "In our tests on 74 crystals, none a known magnet or with a U, 83 quadrupole couplings lay typically 10% from the measured ones, but small ones can be far off, and in four salts with nearly degenerate d orbitals Fe's Mössbauer splittings were mostly 1.6 to 3 times too large."}, "notes": ["The gradients are for atoms at rest. Vzz is the tensor's principal value of largest size. A coupling is the size of eQVzz/h, for the isotope's tabulated quadrupole moment Q (Stone, IAEA, INDC(NDS)-0833, 2021). A site's number counts its element's sites in the structure's order.", "The gradients are those of the magnetic state, whose order, uneven filling of the orbitals or slight distortion can give a site a gradient or an asymmetry that the structure's symmetry forbids. Where it makes a site's atoms differ, the largest is given. An NQR line leaves out the hyperfine field of that order, which would split it.", "The remaining notes are on the crystal's structure and ground state.", "In our tests on oxides, the gap in r²SCAN with a U missed measured ones by 0.5 eV on average, and was about as often too wide as too narrow.", "r²SCAN+U can choose the wrong magnetic order, or give one to a crystal that really has none."], "caution": "Some of these results are doubtful; see the notes after them.", "values": {"sites": {"Mg": {"Vzz_1e21_V_per_m2": 0.75, "asymmetry": 0.08, "isotope": "25Mg", "quadrupole_coupling_size_MHz": 3.62, "highest_NQR_line_MHz": 1.08}, "Mn1": {"Vzz_1e21_V_per_m2": -1.9, "asymmetry": 0.83, "Vzz_axis": "at 48° to its shortest bond (to O)", "isotope": "55Mn", "quadrupole_coupling_size_MHz": 15.2, "highest_NQR_line_MHz": 4.13}, "Mn2": {"Vzz_1e21_V_per_m2": 4.33, "asymmetry": 0.55, "Vzz_axis": "towards a neighbouring O", "isotope": "55Mn", "quadrupole_coupling_size_MHz": 34.6, "highest_NQR_line_MHz": 9.84}, "P1": {"Vzz_1e21_V_per_m2": 1.69, "asymmetry": 0.15}, "P2": {"Vzz_1e21_V_per_m2": -1.15, "asymmetry": 0.78}, "O1": {"Vzz_1e21_V_per_m2": 11.0, "asymmetry": 0.04, "isotope": "17O", "quadrupole_coupling_size_MHz": 6.79, "highest_NQR_line_MHz": 2.04}, "O2": {"Vzz_1e21_V_per_m2": -10.1, "asymmetry": 0.06, "isotope": "17O", "quadrupole_coupling_size_MHz": 6.24, "highest_NQR_line_MHz": 1.87}, "O3": {"Vzz_1e21_V_per_m2": 9.45, "asymmetry": 0.6, "isotope": "17O", "quadrupole_coupling_size_MHz": 5.85, "highest_NQR_line_MHz": 1.65}, "O4": {"Vzz_1e21_V_per_m2": -9.92, "asymmetry": 0.63, "isotope": "17O", "quadrupole_coupling_size_MHz": 6.14, "highest_NQR_line_MHz": 1.73}, "O5": {"Vzz_1e21_V_per_m2": 8.48, "asymmetry": 0.77, "isotope": "17O", "quadrupole_coupling_size_MHz": 5.25, "highest_NQR_line_MHz": 1.44}, "O6": {"Vzz_1e21_V_per_m2": 8.04, "asymmetry": 0.92, "isotope": "17O", "quadrupole_coupling_size_MHz": 4.98, "highest_NQR_line_MHz": 1.33}, "O7": {"Vzz_1e21_V_per_m2": 8.68, "asymmetry": 0.84, "isotope": "17O", "quadrupole_coupling_size_MHz": 5.37, "highest_NQR_line_MHz": 1.46}}}, "structure": {"cell": {"a": 14.216, "b": 6.166, "c": 7.303}, "sites": [["Mg", "4c", 0.2248, 0.25, 0.1404], ["Mn", "4a", 0, 0, 0], ["Mn", "4c", 0.1173, 0.25, 0.6446], ["P", "4c", 0.3033, 0.25, 0.5854], ["P", "4c", 0.4277, 0.25, 0.1186], ["O", "4c", -0.0008, 0.25, 0.5331], ["O", "4c", 0.0452, 0.25, 0.8795], ["O", "4c", 0.2408, 0.25, 0.4149], ["O", "4c", 0.2362, 0.25, 0.756], ["O", "4c", 0.4764, 0.25, 0.3059], ["O", "8d", 0.1419, 0.5596, 0.6044], ["O", "8d", 0.1391, 0.5377, 0.0976]], "relaxed_in": "r²SCAN+U (U = 1.7 eV on Mn)", "starting_structure": "a calculated one from the Materials Project"}, "ground_state": {"method": "r²SCAN+U", "program": "dft", "energy_above_hull_meV_per_atom": 47, "magnetic_order": "ferromagnetic", "kind_of_order_is_decided_in_this_method": false}, "notes_on_the_results": {"notes": ["By Löwdin's projections, Mn1's d orbitals hold 5.00 electrons, and dxy + dx²−y² − (dxz + dyz)/2 − dz² is +0.03, with z along the axis of Vzz; Mn2's d orbitals hold 4.97 electrons, and dxy + dx²−y² − (dxz + dyz)/2 − dz² is +0.37, with z along the axis of Vzz. These counts move charge from anions to cations, so they compare only between sites with like neighbours, and to about 0.03 electron. A positive imbalance makes Vzz more positive, but uneven p orbitals, which aren't counted, often outweigh it.", "Where the asymmetry is near 1, Vzz's sign and axis say little.", "The remaining notes are on the crystal's structure and ground state.", "The magnetic order is undecided, since the lowest states are too close to rank with confidence.", "The electrons with a U may settle in several states, and this is the lowest that a search found in this cell."]}, "run_times": {"this_property": ["r²SCAN+U single point with electric field gradients (56 atoms, 64 k-points, spin-polarised): 1.8 min on 16 vCPUs (Intel Xeon).", "r²SCAN+U single point (56 atoms, 64 k-points, spin-polarised): 2.1 min on 16 vCPUs (Intel Xeon).", "Together these used 62 vCPU-minutes."]}}